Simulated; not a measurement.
{"formula": "Au8Zn3Ga2", "space_group": "Cmmm", "property": "plasma frequency and Fermi velocity", "method": {"name": "r²SCAN", "program": "The DFT code and BoltzTraP2 26.3.1", "known_error": "In our tests on 28 metals, its plasma frequencies missed the measured ones by 13% in the median and were mostly too high, most of all in the magnets Fe and FeSn, at 1.7 and 2.6 times the measured."}, "notes": ["BoltzTraP2 interpolated the bands from 14432 irreducible k-points. The sums over the Fermi surface are at 300 K, without spin–orbit coupling. The plasma frequency is Drude's, unscreened. All electrons are taken to have one mean free path λ, which isn't calculated. Correlations that make electrons heavier are left out."], "values": {"plasma_frequency_eV": 6.9, "rms_fermi_velocity_1e5_m_per_s": 10.7, "resistivity_times_mean_free_path_1e-16_ohm_m2": 11.7, "lowest_plasma_frequency_eV": 6.65, "highest_plasma_frequency_eV": 7.18, "resistivity_times_mean_free_path_along_best_axis_1e-16_ohm_m2": 11.1, "resistivity_times_mean_free_path_along_worst_axis_1e-16_ohm_m2": 12.4}, "structure": {"cell": {"a": 8.796, "b": 12.071, "c": 4.362}, "sites": [["Au", "4i", 0, 0.1169, 0], ["Au", "4i", 0, 0.3623, 0], ["Au", "8q", 0.2476, 0.3729, 0.5], ["Zn", "2c", 0.5, 0, 0.5], ["Zn", "4g", 0.2541, 0, 0], ["Ga", "4j", 0, 0.2386, 0.5]], "relaxed_in": "r²SCAN", "starting_structure": "a calculated one from the Alexandria database"}, "ground_state": {"method": "r²SCAN", "program": "dft", "energy_above_hull_meV_per_atom": 52, "magnetic_order": "none"}, "notes_on_the_results": {"notes": ["The plasma frequency is 7.18 eV along c, 6.86 along b and 6.65 along a, with a root mean square of 6.90. On their own k-mesh, these sums have 0.28 states per eV and atom at the Fermi level.", "The resistivity times λ is 11.1 × 10⁻¹⁶ Ω m² along c, 11.6 along b and 12.4 along a, with a harmonic mean of 11.7.", "The remaining notes are on the crystal's structure and ground state.", "The crystal's relaxation began in space group P2/m with 13 atoms in the primitive cell, and ended within 0.03 Å of the higher symmetry of space group Cmmm."]}, "run_times": {"this_property": ["r²SCAN single point with band energies, 36 runs (13 atoms, 210 k-points): from 13 s (bands at 273 k-points) to 2.0 min (bands at 802 k-points) on 16 vCPUs, summing to 27 min.", "BoltzTraP2, band interpolation and Boltzmann transport, 4 runs (13 atoms, 8 bands): from 12 s (99 irreducible k-points) to 36 s (1,808 irreducible k-points) on 4 vCPUs (AMD EPYC), summing to 81 s.", "BoltzTraP2, band interpolation and Boltzmann transport, 2 runs (13 atoms, 8 bands): 69 s (5,083 irreducible k-points) and 8.2 min (14,432 irreducible k-points) on 32 vCPUs (AMD EPYC).", "Together these used 12 vCPU-hours."]}}